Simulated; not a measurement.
{"formula": "SrZnGa3", "space_group": "I-4m2", "property": "Bader charges", "method": {"name": "r²SCAN, with Bader's analysis of the density", "program": "our DFT code", "known_error": "In our tests on over 100 crystals, our DFT code's and VASP's mean charges of an element differed by 0.01 e in the median, and by about 0.3 e at most, in perchlorates, where our DFT code's match a calculation with all the electrons."}, "notes": ["Sites are numbered by element in the order of the structure's list, and are given only where an element's atoms differ by 0.05 e or more.", "A Bader charge is not an oxidation state: in a salt it's usually smaller, and in an alloy it also counts how the atoms share the space.", "Our own script averages the atoms' charges, and gives any maximum of the density on a bond between two like atoms of a non-metal or metalloid to those atoms.", "Electrons between the atoms, as in an electride, count as an atom's unless the density has a maximum there."], "values": {"mean_charges_e": {"Sr": 1.36, "Zn": -0.13, "Ga": -0.41}, "charges_of_unlike_sites_e": {"Ga1": -0.22, "Ga2": -0.5}, "mean_basin_volumes_Å3": {"Sr": 19.0, "Zn": 18.5, "Ga": 21.4}}, "structure": {"cell": {"a": 4.321, "c": 10.909}, "sites": [["Sr", "2a", 0, 0, 0], ["Zn", "2c", 0, 0.5, 0.25], ["Ga", "2d", 0, 0.5, 0.75], ["Ga", "4e", 0, 0, 0.3835]], "relaxed_in": "r²SCAN", "starting_structure": "a calculated one from the Alexandria database"}, "ground_state": {"method": "r²SCAN", "program": "our DFT code", "energy_above_hull_meV_per_atom": 0, "magnetic_order": "none"}, "run_times": {"this_property": ["Our DFT code, r²SCAN single point with Bader charges (5 atoms, 864 k-points): 19 s on 4 vCPUs (AMD EPYC)."]}}